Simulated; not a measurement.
{"formula": "HgCdOSe", "space_group": "Pca2_1", "property": "plasma frequency and Fermi velocity", "method": {"name": "r²SCAN", "program": "The DFT code and BoltzTraP2 26.3.1", "known_error": "In our tests on 28 metals, its plasma frequencies missed the measured ones by 13% in the median and were mostly too high, most of all in the magnets Fe and FeSn, at 1.7 and 2.6 times the measured."}, "caution": "Some of these results are doubtful; see the notes after them.", "structure": {"cell": {"a": 6.701, "b": 7.968, "c": 6.433}, "sites": [["Hg", "4a", 0.0278, 0.141, 0], ["Cd", "4a", 0.1232, 0.5764, 0.1081], ["O", "4a", 0.0877, 0.5959, 0.4464], ["Se", "4a", 0.0694, 0.1651, 0.4222]], "relaxed_in": "r²SCAN", "starting_structure": "a calculated one from the Open Quantum Materials Database"}, "values": {"plasma_frequency_eV": null, "rms_fermi_velocity_1e5_m_per_s": null, "resistivity_times_mean_free_path_1e-16_ohm_m2": null}, "ground_state": {"method": "r²SCAN", "program": "dft", "energy_above_hull_meV_per_atom": 127, "magnetic_order": "none"}, "notes_on_the_results": {"notes": ["BoltzTraP2 interpolated the bands from 4872 irreducible k-points. The sums over the Fermi surface are at 300 K, without spin–orbit coupling. The plasma frequency is Drude's, unscreened. All electrons are taken to have one mean free path λ, which isn't calculated. Correlations that make electrons heavier are left out. The figures below failed a check, so they are only a guide, and aren't given as values.", "The plasma frequency is 0.36 eV along a, 0.32 along c and 0.29 along b, with a root mean square of 0.32. The root-mean-square velocity is 3.63 × 10⁵ m/s. On their own k-mesh, these sums have 0.006 states per eV and atom at the Fermi level.", "The resistivity times λ is 2400 × 10⁻¹⁶ Ω m² along a, 2900 along c and 3600 along b, with a harmonic mean of 2900. A product of over 999 isn't given as a value, since it is only rough, and the k-mesh's noise can make it far too low.", "With under 0.02 states per eV and atom at the Fermi level the sums are unsure, since the k-meshes may miss or misjudge such small pockets of carriers.", "The remaining notes are on the crystal's structure and ground state.", "The ground state's bands, in r²SCAN, touch or overlap only slightly, and that functional can close a real gap."]}, "run_times": {"this_property": ["r²SCAN single point with band energies, 15 runs (16 atoms, 150 k-points): from 27 s (bands at 45 k-points) to 3.4 min (bands at 1,218 k-points) on 16 vCPUs (AMD EPYC), summing to 27 min.", "BoltzTraP2, band interpolation and Boltzmann transport, 5 runs (16 atoms, 5 bands): from 2 s (45 irreducible k-points) to 16 s (1,790 irreducible k-points) on 4 vCPUs (Intel Xeon), summing to 27 s.", "BoltzTraP2, band interpolation and Boltzmann transport (16 atoms, 5 bands, 4,872 irreducible k-points): 99 s on 32 vCPUs (AMD EPYC).", "Together these used 8.2 vCPU-hours."]}}